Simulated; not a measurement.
{"series": "Scattering at the faces of Ir (fcc), with a thin quenched layer of Ta", "what_changes": "the face", "about": "These values are gathered from the members' own records, and the series may have further members that aren't given here. A pair of members is compared in the methods that have both. The methods disagree on it if two put it in opposite orders, each by more than any stated margin, and it's otherwise too close to tell if one is within that margin. Signs are counted likewise. A percentage is null where the mean size is within the margin. Agreement between methods doesn't show that they're right.", "quantities": [{"quantity": "drift_lost", "methods_and_checks": ["Plane-wave PAW DFT in the DFT code gave the probabilities with which the face reflects each Bloch state at the Fermi level of a half-infinite crystal into each other one. Boltzmann's equation then gave what that costs a current along the face, with the crystal's own band velocities and one mean free path for all states. Nothing is fitted. Structures were relaxed in r²SCAN (with rVV10 under a sheet), in cells about 1 nm wide, but for steps and ordered layers. A learned potential first relaxed any defects and roughness, and annealed or melted any cover that was laid at random, which may have ordered. All methods share those structures. Faces and their endings were chosen by their geometry, and not by their energies. drift_lost is 0 for a face that keeps every electron's velocity along it, and 1 for a diffuse one, and it passes 1 where electrons are turned back. One minus it is the specularity that gives a thick film the same resistivity under Fuchs' boundary condition on this crystal's own Fermi surface. That isn't the one that the free-electron formula would fit, nor the share that keeps its wavevector. The added resistivity times the thickness is for one such face on a film that is much thicker than the mean free path, and doesn't depend on that path. Both are means over the current's directions in the face, unless one is named. A point defect's cross-section is the rise in drift_lost over the flat bare face's, times the area for each defect. The atoms are frozen. Left out are roughness on scales beyond the cell, any conduction by surface states or by a covering layer itself, collisions while an electron lingers at the face, and a thin film's own quantised bands. This method missed its lab check. The main method differed from 14 measured rises in resistivity of thin single-crystal films, of 6 elemental metals, by a factor of 1.8 on average (all too low), with a guessed roughness or cover and the other face diffuse. In the one magnet it was over fourfold too low. It differed from 12 measured effects of covering or roughening a face by a factor of 2.0 on average, and on differences between one metal's covers did hardly better than predicting none. Nearly all of those measurements are from one laboratory. No compound has a firm check. Earlier calculations of scattering at faces missed too. For adsorbates in eight small cells, a cutoff of 570 eV, a thicker slab and a denser self-consistent mesh each moved drift_lost by at most 1.5%, four times the summed k-points by at most 3% (but one bare face's by 7%), and a deeper and finer relaxation by at most 6%. Cells 1.5 times as wide moved it by at most 3% for four rough faces and by +13% for an oxidised one, and raised four lone adsorbates' cross-sections by 0 to 23%. A smearing of 0.2 eV can itself change a face's reflections. Quantum wave packets, in tight-binding models fitted to DFT, were run on wide unrelaxed films 4 to 10 nm thick, with a lifetime of 15 fs. Their rise over the bulk's resistivity was the following multiple of this model's for the same finite film: 1.07 to 1.4 for rough Cu(111) and Cu(100), 1.4 to 1.6 for rough Rh(111), 1.6 to 2.4 for rough Mo(100), 0.8 to 0.9 for flat Cu(111), 1.2 to 1.3 for flat Rh(111), and 1.6 to 1.9 for flat Mo(100). On flat Cu(100) they gave a rise of 2 to 4%, where this model gives under 0.5%."], "members": [{"member": "Ir(111)", "note": "So thin a metal can crystallise as it cools, and its scattering then hangs on how its count of atoms fits the cell. Here each sample formed planes, of 13+13+1 or 13+14 atoms.", "r²SCAN": 0.734, "PBEsol": 0.751, "LAK": 0.721, "PBEsol+SOC": 0.746}, {"member": "Ir(100)", "note": "So thin a metal can crystallise as it cools, and its scattering then hangs on how its count of atoms fits the cell. Here each sample formed planes, of 16+15 atoms. The two samples have the same energy within 5 meV, and are probably one ordered structure, so their mean isn't one over disorder.", "r²SCAN": 0.588, "PBEsol": 0.584, "LAK": 0.586, "PBEsol+SOC": 0.61}], "agreement": {"margin": 0.02, "all methods": {"on_each_member's_sign": {"agree": 2, "disagree": 0}, "on_each_pair's_order": {"agree": 1, "disagree": 0}}, "PBEsol against r²SCAN": {"on_each_member's_sign": {"agree": 2, "disagree": 0}, "on_each_pair's_order": {"agree": 1, "disagree": 0}, "mean_difference": 0.0065, "mean_absolute_difference_as_percent_of_the_mean_size": 1.6, "mean_absolute_difference_in_changes_between_members_as_percent_of_their_mean_size": 14.4}, "LAK against r²SCAN": {"on_each_member's_sign": {"agree": 2, "disagree": 0}, "on_each_pair's_order": {"agree": 1, "disagree": 0}, "mean_difference": -0.0075, "mean_absolute_difference_as_percent_of_the_mean_size": 1.1, "mean_absolute_difference_in_changes_between_members_as_percent_of_their_mean_size": 7.5}, "PBEsol+SOC against r²SCAN": {"on_each_member's_sign": {"agree": 2, "disagree": 0}, "on_each_pair's_order": {"agree": 1, "disagree": 0}, "mean_difference": 0.017, "mean_absolute_difference_as_percent_of_the_mean_size": 2.6, "mean_absolute_difference_in_changes_between_members_as_percent_of_their_mean_size": 6.8}}}, {"quantity": "one face's added resistivity times the film's thickness, in µΩ cm nm", "methods_and_checks": ["Plane-wave PAW DFT in the DFT code gave the probabilities with which the face reflects each Bloch state at the Fermi level of a half-infinite crystal into each other one. Boltzmann's equation then gave what that costs a current along the face, with the crystal's own band velocities and one mean free path for all states. Nothing is fitted. Structures were relaxed in r²SCAN (with rVV10 under a sheet), in cells about 1 nm wide, but for steps and ordered layers. A learned potential first relaxed any defects and roughness, and annealed or melted any cover that was laid at random, which may have ordered. All methods share those structures. Faces and their endings were chosen by their geometry, and not by their energies. drift_lost is 0 for a face that keeps every electron's velocity along it, and 1 for a diffuse one, and it passes 1 where electrons are turned back. One minus it is the specularity that gives a thick film the same resistivity under Fuchs' boundary condition on this crystal's own Fermi surface. That isn't the one that the free-electron formula would fit, nor the share that keeps its wavevector. The added resistivity times the thickness is for one such face on a film that is much thicker than the mean free path, and doesn't depend on that path. Both are means over the current's directions in the face, unless one is named. A point defect's cross-section is the rise in drift_lost over the flat bare face's, times the area for each defect. The atoms are frozen. Left out are roughness on scales beyond the cell, any conduction by surface states or by a covering layer itself, collisions while an electron lingers at the face, and a thin film's own quantised bands. This method missed its lab check. The main method differed from 14 measured rises in resistivity of thin single-crystal films, of 6 elemental metals, by a factor of 1.8 on average (all too low), with a guessed roughness or cover and the other face diffuse. In the one magnet it was over fourfold too low. It differed from 12 measured effects of covering or roughening a face by a factor of 2.0 on average, and on differences between one metal's covers did hardly better than predicting none. Nearly all of those measurements are from one laboratory. No compound has a firm check. Earlier calculations of scattering at faces missed too. For adsorbates in eight small cells, a cutoff of 570 eV, a thicker slab and a denser self-consistent mesh each moved drift_lost by at most 1.5%, four times the summed k-points by at most 3% (but one bare face's by 7%), and a deeper and finer relaxation by at most 6%. Cells 1.5 times as wide moved it by at most 3% for four rough faces and by +13% for an oxidised one, and raised four lone adsorbates' cross-sections by 0 to 23%. A smearing of 0.2 eV can itself change a face's reflections. Quantum wave packets, in tight-binding models fitted to DFT, were run on wide unrelaxed films 4 to 10 nm thick, with a lifetime of 15 fs. Their rise over the bulk's resistivity was the following multiple of this model's for the same finite film: 1.07 to 1.4 for rough Cu(111) and Cu(100), 1.4 to 1.6 for rough Rh(111), 1.6 to 2.4 for rough Mo(100), 0.8 to 0.9 for flat Cu(111), 1.2 to 1.3 for flat Rh(111), and 1.6 to 1.9 for flat Mo(100). On flat Cu(100) they gave a rise of 2 to 4%, where this model gives under 0.5%."], "members": [{"member": "Ir(111)", "note": "So thin a metal can crystallise as it cools, and its scattering then hangs on how its count of atoms fits the cell. Here each sample formed planes, of 13+13+1 or 13+14 atoms.", "r²SCAN": 4.31, "PBEsol": 4.41, "LAK": 4.27, "PBEsol+SOC": 4.65}, {"member": "Ir(100)", "note": "So thin a metal can crystallise as it cools, and its scattering then hangs on how its count of atoms fits the cell. Here each sample formed planes, of 16+15 atoms. The two samples have the same energy within 5 meV, and are probably one ordered structure, so their mean isn't one over disorder.", "r²SCAN": 4.36, "PBEsol": 4.29, "LAK": 4.4, "PBEsol+SOC": 4.69}], "agreement": {"margin": 0.3, "all methods": {"on_each_member's_sign": {"agree": 2, "disagree": 0}, "on_each_pair's_order": {"agree": 0, "disagree": 0, "too_close_to_tell": 1}}, "PBEsol against r²SCAN": {"on_each_member's_sign": {"agree": 2, "disagree": 0}, "on_each_pair's_order": {"agree": 0, "disagree": 0, "too_close_to_tell": 1}, "mean_difference": 0.015, "mean_absolute_difference_as_percent_of_the_mean_size": 2.0, "mean_absolute_difference_in_changes_between_members_as_percent_of_their_mean_size": null}, "LAK against r²SCAN": {"on_each_member's_sign": {"agree": 2, "disagree": 0}, "on_each_pair's_order": {"agree": 0, "disagree": 0, "too_close_to_tell": 1}, "mean_difference": 0.0, "mean_absolute_difference_as_percent_of_the_mean_size": 0.9, "mean_absolute_difference_in_changes_between_members_as_percent_of_their_mean_size": null}, "PBEsol+SOC against r²SCAN": {"on_each_member's_sign": {"agree": 2, "disagree": 0}, "on_each_pair's_order": {"agree": 0, "disagree": 0, "too_close_to_tell": 1}, "mean_difference": 0.335, "mean_absolute_difference_as_percent_of_the_mean_size": 7.7, "mean_absolute_difference_in_changes_between_members_as_percent_of_their_mean_size": null}}}]}